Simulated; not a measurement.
{"formula": "CaTi8S16", "space_group": "P-3m1", "property": "plasma frequency and Fermi velocity", "method": {"name": "r²SCAN+rVV10", "program": "The DFT code and BoltzTraP2 26.3.1", "known_error": "In our tests on 28 metals, its plasma frequencies missed the measured ones by 13% in the median and were mostly too high, most of all in the magnets Fe and FeSn, at 1.7 and 2.6 times the measured."}, "notes": ["BoltzTraP2 interpolated the bands from 2887 irreducible k-points. The sums over the Fermi surface are at 300 K, without spin–orbit coupling. The plasma frequency is Drude's, unscreened. All electrons are taken to have one mean free path λ, which isn't calculated. Correlations that make electrons heavier are left out."], "caution": "Some of these results are doubtful; see the notes after them.", "values": {"plasma_frequency_eV": 2.07, "rms_fermi_velocity_1e5_m_per_s": 2.72, "resistivity_times_mean_free_path_1e-16_ohm_m2": 32.8, "lowest_plasma_frequency_eV": 0.16, "highest_plasma_frequency_eV": 2.53, "resistivity_times_mean_free_path_along_best_axis_1e-16_ohm_m2": 21.9, "resistivity_times_mean_free_path_along_worst_axis_1e-16_ohm_m2": null}, "structure": {"cell": {"a": 6.824, "c": 12.525}, "sites": [["Ca", "1a", 0, 0, 0], ["Ti", "2c", 0, 0, 0.2772], ["Ti", "6i", 0.4978, 0.5022, 0.2719], ["S", "2d", "1/3", "2/3", 0.1562], ["S", "2d", "1/3", "2/3", 0.619], ["S", "6i", 0.167, 0.833, 0.843], ["S", "6i", 0.1673, 0.8327, 0.3846]], "relaxed_in": "r²SCAN+rVV10", "starting_structure": "a calculated one from the Materials Project"}, "ground_state": {"method": "r²SCAN+rVV10", "program": "dft", "energy_above_hull_meV_per_atom": 0, "magnetic_order": "none"}, "notes_on_the_results": {"notes": ["The plasma frequency is 2.53 eV in the ab plane and 0.16 along c, with a root mean square of 2.07. On their own k-mesh, these sums have 0.45 states per eV and atom at the Fermi level.", "The resistivity times λ is 21.9 × 10⁻¹⁶ Ω m² in the ab plane and 4800 along c, with a harmonic mean of 32.8. A product of over 999 isn't given as a value, since it is only rough, and the k-mesh's noise can make it far too low.", "A plasma frequency under 0.2 eV may be mostly the k-mesh's noise."]}, "run_times": {"this_property": ["r²SCAN+rVV10 single point with band energies, 15 runs (25 atoms, 144 k-points): from 16 s (bands at 28 k-points) to 2.5 min (bands at 722 k-points) on 16 vCPUs, summing to 15 min.", "BoltzTraP2, band interpolation and Boltzmann transport, 6 runs (25 atoms, 10 bands): from 3 s (28 irreducible k-points) to 67 s (2,887 irreducible k-points) on 4 vCPUs (AMD EPYC), summing to 91 s.", "Together these used 4.1 vCPU-hours."]}}